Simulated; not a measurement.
{"material": "amorphous SiO₂/largely crystalline HfO₂ with an oxide layer of 50% Tb and 50% Ti", "family": "dipole layers between amorphous silica and largely crystalline hafnia", "design": {"dopant": "Tb", "codopant": "Ti", "share": 50}, "added_cations_1e14_per_cm2": {"Tb": 3.63, "Ti": 3.63}, "method": "Learned potentials made this structure. NEP89 quenched the two films, and PET-MAD relaxed them, and then, with every mass set to 25 u, melted the middle of the stack at 5000 K, held it at 3200 K for 4.5 ps, cooled it to 1400 K in 9 ps and then to 100 K, and relaxed it. r²SCAN in our DFT code at 500 eV (PAW, Γ point, dipole correction) then relaxed it for up to 12 steps, towards 0.12 eV/Å. Atoms tagged 0 stayed where the potentials put them, and those tagged 2 moved as one body. The undoped stacks' and crystalline oxides' values were calculated beforehand in our DFT code, with the same PAW files. A threshold shift is the vacuum step of a blank, which is the same stack with a layer of HfO₂, less this stack's. The learned potential is poor for open 4f shells, so it melted Y in place of Tb, and only the DFT relaxation tells the two apart. There Tb is trivalent, with its 4f electrons held in the core, so their levels are left out of the gap.", "check_against_measurements": "This method missed its check: for six elements, differences between mean shifts were 0.32 V off, where 0.25 was allowed and predicting no change gives 0.44. That supports a large change's direction, and not its size. The other quantities are unchecked. No measured shift was compared for Tb. Measured with Ti alone, in other stacks: about +0.25 V for 1 nm of its oxide (Maeng et al., Applied Physics Letters 96, 082905, 2010).", "limits": "There is no silicon channel, gate metal or fixed charge, and the layer was put at the interface by hand. The potentials have no explicit long-range electrostatics. PET-MAD's energies favour large dipoles more than r²SCAN's do, so it probably exaggerates differences between layers. The slab's free faces can set its gap. The melt's height is fixed by an assumed volume for each oxide, which the added thickness mostly repeats.", "note": "This is one small glass. Its step scatters from glass to glass by 0.6 to 1.2 V, depending on the layer, so only the mean of many is a prediction. A state's shares are as our DFT code divides it among the atoms, and another division would give other shares.", "caution": "Some of these results are doubtful; see the notes after them.", "zero_of_the_shifts": "The blank only adds HfO₂ to HfO₂, which should shift nothing, yet its vacuum step lies 0.26 ± 0.05 V from that of the stack with no layer, for an unknown cause. So the zero of these shifts is unsure by about that much, and those from the blank were mostly more negative than the measured ones. This layer's mean shift is negative from the blank and positive from the stack with no layer, so the calculation doesn't show which way it moves a threshold.", "threshold_shift_of_all_cells_V": {"mean": -0.234, "standard_error": 0.068, "cells": 128, "mean_from_the_stack_with_no_layer": 0.031}, "r2SCAN": {"vacuum_step_hafnia_less_silica_eV": -1.001, "slab_gap_eV": 3.25, "highest_filled_state_shares": {"Si": 0.0, "O": 0.94, "Hf": 0.06, "Tb": 0.0, "Ti": 0.0}, "lowest_empty_state_shares": {"Si": 0.01, "O": 0.19, "Hf": 0.02, "Tb": 0.01, "Ti": 0.77}, "threshold_shift_V": -1.091, "largest_force_left_eV_per_angstrom": 1.007, "dopants": {"Tb": {"effective_coordination_number": 6.29, "oxygen_bond_angstrom": 2.318, "share_of_its_oxygens_on_Si": 0.29, "share_of_its_oxygens_on_Hf": 0.79}, "Ti": {"effective_coordination_number": 4.57, "oxygen_bond_angstrom": 1.893, "share_of_its_oxygens_on_Si": 0.22, "share_of_its_oxygens_on_Hf": 0.83}}, "Si_O_Si_bridges": 44, "oxygens_on_one_Si": 8, "O_O_bonds": 0}, "structure_from_the_learned_potentials": {"cell_angstrom": [10.5, 10.5, 29.0], "elements": "Si O Si Si Si O O O O Si O O Si O O O O O Si O O Si O O Si Si O Si O Si O O O O Si O O Si O Si O O O Si Si O Si Si Si O Si O O O Si O O O O O O O O Si O O O O O Si O O O Hf Hf Hf Hf Hf Hf O Hf O Hf O O O O O Hf Hf O O O O Hf O O O Hf O O O O O Hf O O O O Hf Hf Hf Hf O O O O O O O O Hf O Hf O O O Hf O O O O Hf O O O O Hf O Hf O O Hf O Tb O O O O Tb Ti O Tb O O O Tb Ti O Ti Ti O O O O O", "tags": "1111011000111011111000110010011000100100011110010011110001100100001101111212212111112121222112222111121212112122121122111121122111221122222212221111111111111111111111", "positions_angstrom": [[7.274, 7.335, 12.388], [6.248, 8.598, 12.257], [6.377, 9.523, 10.953], [2.301, 7.298, 9.486], [8.864, 7.868, 6.374], [9.882, 2.059, 11.789], [1.639, 6.012, 10.249], [5.533, 2.681, 6.711], [7.373, 4.471, 6.071], [2.384, 2.802, 8.927], [3.204, 8.768, 13.07], [9.298, 4.183, 10.355], [4.968, 5.172, 11.84], [10.433, 10.126, 8.602], [4.956, 10.185, 10.548], [8.722, 1.472, 9.673], [8.286, 7.437, 11.058], [3.17, 1.594, 9.687], [7.749, 7.465, 9.437], [9.747, 3.645, 5.422], [7.304, 3.575, 8.515], [9.928, 2.061, 5.802], [6.18, 6.089, 12.38], [0.755, 9.58, 12.6], [4.35, 5.27, 8.831], [6.373, 3.944, 7.222], [2.315, 8.479, 10.598], [0.784, 9.171, 7.59], [3.167, 4.187, 8.712], [1.81, 5.672, 11.828], [0.886, 4.346, 12.082], [6.188, 0.344, 5.692], [8.029, 0.079, 7.538], [1.421, 7.861, 8.275], [0.045, 3.369, 11.026], [2.064, 2.247, 7.463], [4.922, 0.519, 8.045], [5.737, 2.305, 11.978], [10.311, 8.581, 6.453], [8.949, 4.845, 6.204], [3.718, 6.763, 8.91], [1.334, 7.01, 12.656], [9.675, 10.218, 14.88], [8.462, 4.582, 9.034], [4.652, 0.96, 9.602], [1.906, 10.106, 6.907], [2.13, 1.106, 6.33], [8.417, 1.435, 11.262], [5.07, 1.144, 6.545], [5.334, 5.141, 7.562], [5.573, 9.302, 15.729], [6.63, 8.61, 9.616], [5.553, 2.093, 10.354], [7.552, 5.878, 9.329], [7.746, 10.481, 5.932], [3.649, 1.097, 5.746], [9.071, 6.394, 5.699], [5.087, 5.068, 10.242], [5.138, 3.714, 12.458], [9.815, 1.931, 7.431], [0.899, 1.515, 5.332], [4.98, 1.246, 12.939], [9.45, 4.824, 7.761], [9.256, 0.728, 8.37], [8.181, 7.773, 7.859], [7.981, 8.925, 5.492], [3.414, 5.608, 12.263], [7.373, 2.372, 12.084], [8.751, 1.072, 5.215], [1.924, 8.541, 12.171], [7.668, 10.478, 11.329], [1.062, 2.995, 9.834], [9.256, 9.091, 19.238], [7.113, 9.117, 23.356], [3.974, 4.372, 19.76], [8.863, 6.533, 22.257], [5.36, 1.281, 22.254], [3.796, 0.173, 19.672], [5.36, 6.53, 22.258], [3.109, 0.422, 17.792], [1.838, 5.829, 17.618], [1.264, 9.163, 19.476], [1.947, 2.247, 18.034], [5.714, 4.788, 15.247], [1.859, 10.412, 23.726], [3.894, 2.806, 18.335], [0.116, 5.124, 21.778], [3.103, 7.539, 17.05], [0.112, 9.12, 23.357], [1.86, 6.531, 22.262], [0.108, 10.374, 21.773], [1.979, 1.136, 20.093], [0.088, 2.409, 18.894], [3.609, 10.369, 21.77], [0.112, 3.867, 23.359], [7.112, 2.394, 21.967], [1.859, 2.718, 23.782], [5.495, 1.126, 20.076], [7.203, 2.099, 19.234], [6.346, 5.897, 17.458], [9.229, 6.39, 20.094], [8.863, 7.968, 23.784], [10.36, 5.047, 17.905], [5.36, 10.41, 23.727], [10.353, 4.346, 15.975], [0.112, 7.65, 21.967], [1.965, 3.948, 19.464], [1.741, 3.776, 16.735], [8.859, 10.41, 23.731], [4.896, 7.37, 18.372], [8.862, 1.282, 22.256], [3.612, 9.117, 23.355], [10.444, 0.356, 19.501], [1.861, 7.971, 23.785], [3.839, 8.776, 19.282], [8.882, 5.65, 15.613], [7.113, 10.367, 21.771], [3.61, 7.643, 21.969], [2.196, 1.123, 14.402], [3.852, 5.384, 17.992], [9.591, 2.683, 15.486], [6.934, 6.272, 15.538], [0.111, 2.402, 21.964], [5.267, 3.717, 16.911], [6.537, 10.421, 15.147], [7.112, 7.644, 21.968], [8.858, 5.16, 23.728], [1.963, 9.278, 17.514], [8.756, 1.177, 20.227], [7.731, 0.404, 17.983], [5.361, 2.718, 23.781], [3.608, 5.117, 21.775], [10.391, 4.281, 19.753], [5.866, 3.757, 19.43], [7.109, 5.118, 21.773], [3.61, 2.394, 21.967], [5.359, 5.159, 23.731], [3.61, 3.866, 23.358], [8.863, 2.718, 23.784], [1.858, 1.283, 22.253], [5.08, 6.197, 20.098], [5.362, 7.969, 23.782], [7.112, 3.866, 23.356], [1.861, 5.161, 23.738], [8.178, 1.122, 15.931], [5.489, 7.738, 15.156], [4.499, 2.308, 15.655], [0.459, 7.615, 17.604], [6.941, 2.727, 17.244], [7.237, 5.563, 19.488], [4.039, 1.024, 14.54], [1.418, 8.949, 15.394], [3.175, 7.544, 14.774], [8.468, 3.723, 19.634], [1.208, 6.055, 15.591], [4.039, 9.796, 15.401], [9.865, 7.718, 15.393], [0.844, 10.362, 14.28], [8.146, 8.095, 16.656], [7.656, 9.014, 18.16], [0.075, 7.671, 19.426], [8.03, 7.258, 13.805], [5.724, 9.064, 17.335], [1.49, 6.432, 19.758], [0.609, 0.345, 17.542], [6.761, 7.862, 19.207]]}, "structure_after_r2SCAN": {"cell_angstrom": [10.5, 10.5, 29.0], "elements": "Si O Si Si Si O O O O Si O O Si O O O O O Si O O Si O O Si Si O Si O Si O O O O Si O O Si O Si O O O Si Si O Si Si Si O Si O O O Si O O O O O O O O Si O O O O O Si O O O Hf Hf Hf Hf Hf Hf O Hf O Hf O O O O O Hf Hf O O O O Hf O O O Hf O O O O O Hf O O O O Hf Hf Hf Hf O O O O O O O O Hf O Hf O O O Hf O O O O Hf O O O O Hf O Hf O O Hf O Tb O O O O Tb Ti O Tb O O O Tb Ti O Ti Ti O O O O O", "tags": "1111011000111011111000110010011000100100011110010011110001100100001101111212212111112121222112222111121212112122121122111121122111221122222212221111111111111111111111", "positions_angstrom": [[7.503, 7.153, 12.246], [6.564, 8.502, 12.277], [6.469, 9.493, 11.001], [2.321, 7.359, 9.511], [8.864, 7.868, 6.374], [9.914, 2.118, 11.782], [1.68, 6.075, 10.303], [5.533, 2.681, 6.711], [7.373, 4.471, 6.071], [2.384, 2.802, 8.927], [3.768, 8.388, 12.731], [9.318, 4.242, 10.35], [5.034, 5.076, 11.778], [10.433, 10.126, 8.602], [5.032, 10.147, 10.569], [8.75, 1.501, 9.66], [8.468, 7.378, 10.902], [3.205, 1.602, 9.69], [7.769, 7.442, 9.395], [9.747, 3.645, 5.422], [7.304, 3.575, 8.515], [9.928, 2.061, 5.802], [6.286, 5.989, 12.218], [1.477, 9.854, 12.946], [4.35, 5.27, 8.831], [6.373, 3.944, 7.222], [2.279, 8.57, 10.6], [0.784, 9.171, 7.59], [3.167, 4.187, 8.712], [1.865, 5.737, 11.871], [0.922, 4.406, 12.104], [6.188, 0.344, 5.692], [8.029, 0.079, 7.538], [1.421, 7.861, 8.275], [0.066, 3.435, 11.029], [2.064, 2.247, 7.463], [4.922, 0.519, 8.045], [5.811, 2.254, 11.963], [10.311, 8.581, 6.453], [8.949, 4.845, 6.204], [3.718, 6.763, 8.91], [1.461, 7.111, 12.707], [10.183, 9.515, 15.064], [8.452, 4.594, 9.029], [4.681, 0.924, 9.619], [1.906, 10.106, 6.907], [2.13, 1.106, 6.33], [8.461, 1.481, 11.241], [5.07, 1.144, 6.545], [5.334, 5.141, 7.562], [6.224, 8.602, 15.329], [6.672, 8.589, 9.651], [5.609, 2.053, 10.341], [7.493, 5.866, 9.276], [7.746, 10.481, 5.932], [3.649, 1.097, 5.746], [9.071, 6.394, 5.699], [5.102, 4.967, 10.199], [5.103, 3.624, 12.438], [9.815, 1.931, 7.431], [0.899, 1.515, 5.332], [5.234, 1.054, 12.866], [9.45, 4.824, 7.761], [9.256, 0.728, 8.37], [8.181, 7.773, 7.859], [7.981, 8.925, 5.492], [3.494, 5.582, 12.266], [7.435, 2.441, 12.045], [8.751, 1.072, 5.215], [2.267, 8.645, 12.238], [7.733, 10.513, 11.343], [1.086, 3.03, 9.856], [10.154, 8.509, 18.67], [8.02, 8.486, 22.868], [4.805, 3.709, 19.316], [9.77, 5.902, 21.769], [6.267, 0.65, 21.766], [4.687, -0.306, 19.168], [6.268, 5.899, 21.77], [4.016, -0.174, 17.318], [2.693, 5.148, 17.183], [2.15, 8.566, 18.996], [2.847, 1.608, 17.358], [6.743, 4.055, 14.869], [2.766, 9.781, 23.237], [4.733, 2.059, 18.062], [1.023, 4.493, 21.29], [3.938, 6.808, 16.632], [1.019, 8.488, 22.869], [2.768, 5.9, 21.773], [1.015, 9.742, 21.284], [2.845, 0.536, 19.617], [1.004, 1.767, 18.308], [4.516, 9.737, 21.282], [1.019, 3.236, 22.87], [8.02, 1.763, 21.478], [2.766, 2.086, 23.294], [6.428, 0.532, 19.627], [8.117, 1.474, 18.8], [7.171, 5.299, 17.035], [10.146, 5.769, 19.603], [9.77, 7.337, 23.296], [11.162, 4.338, 17.361], [6.268, 9.778, 23.239], [11.229, 3.647, 15.466], [1.02, 7.019, 21.478], [2.81, 3.411, 18.835], [2.661, 3.242, 16.178], [9.766, 9.779, 23.243], [5.749, 6.741, 17.941], [9.77, 0.651, 21.768], [4.519, 8.486, 22.867], [11.371, -0.24, 18.988], [2.768, 7.34, 23.297], [4.696, 8.263, 18.707], [9.738, 4.923, 15.023], [8.02, 9.736, 21.283], [4.518, 7.012, 21.481], [3.038, 0.774, 14.937], [4.75, 4.696, 17.545], [10.812, 1.697, 15.03], [7.821, 5.66, 15.104], [1.018, 1.77, 21.476], [6.246, 3.225, 16.61], [6.977, 9.868, 14.71], [8.019, 7.013, 21.479], [9.765, 4.528, 23.24], [2.966, 8.615, 17.059], [9.681, 0.538, 19.725], [8.476, -0.18, 17.473], [6.268, 2.086, 23.293], [4.515, 4.485, 21.287], [11.264, 3.628, 19.251], [6.734, 3.168, 18.9], [8.016, 4.487, 21.285], [4.518, 1.763, 21.479], [6.266, 4.528, 23.243], [4.517, 3.235, 22.87], [9.77, 2.087, 23.296], [2.766, 0.652, 21.765], [5.965, 5.584, 19.634], [6.269, 7.338, 23.293], [8.019, 3.234, 22.868], [2.768, 4.529, 23.249], [8.688, 0.626, 15.447], [6.167, 7.05, 14.784], [5.536, 1.676, 15.529], [1.336, 6.915, 17.176], [8.004, 2.275, 16.859], [8.143, 4.969, 19.025], [4.778, 0.456, 14.557], [2.138, 8.458, 15.131], [3.799, 6.989, 14.324], [9.368, 3.087, 19.243], [1.969, 5.413, 15.111], [4.655, 9.035, 15.199], [10.764, 7.134, 15.025], [1.314, 10.284, 14.825], [8.959, 7.27, 16.292], [8.525, 8.379, 17.689], [0.984, 7.074, 18.965], [8.5, 6.792, 13.455], [6.613, 8.401, 16.883], [2.401, 5.831, 19.297], [1.526, -0.301, 16.983], [7.635, 7.282, 18.777]]}, "notes_on_the_results": {"known_limit": "Where our DFT code holds a lanthanide's 4f shell in the core, it uses pslibrary's PAW files with an added f projector. That projector was set by agreement with VASP, so a repeat in VASP isn't wholly independent. "}, "run_times": ["melt and quench of 2 cells with the learned potential PET-MAD, 64 runs (166 atoms): 2,041 to 7,983 s each on 4 vCPUs (AMD EPYC, Intel Xeon).", "r²SCAN relaxation in our DFT code, 128 runs (166 atoms): 125 to 1,268 s each on 16 vCPUs (AMD EPYC, Intel Xeon).", "HSE06 single point in our DFT code, 4 runs (166 atoms): 578 to 921 s each on 16 vCPUs (AMD EPYC, Intel Xeon)."]}